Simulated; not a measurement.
{"material": "amorphous SiO₂/largely crystalline HfO₂ with an oxide layer of 50% B and 50% Ca", "family": "dipole layers between amorphous silica and largely crystalline hafnia", "design": {"dopant": "Ca", "codopant": "B", "share": 50}, "added_cations_1e14_per_cm2": {"B": 3.63, "Ca": 3.63}, "method": "Learned potentials made this structure. NEP89 quenched the two films, and PET-MAD relaxed them, and then, with every mass set to 25 u, melted the middle of the stack at 5000 K, held it at 3200 K for 4.5 ps, cooled it to 1400 K in 9 ps and then to 100 K, and relaxed it. r²SCAN at 500 eV (PAW, Γ point, dipole correction) then relaxed it for up to 12 steps, towards 0.12 eV/Å. Atoms tagged 0 stayed where the potentials put them, and those tagged 2 moved as one body. The undoped stacks' and crystalline oxides' values were calculated beforehand in the DFT code, with the same PAW files. A threshold shift is the vacuum step of a blank, which is the same stack with a layer of HfO₂, less this stack's.", "check_against_measurements": "This method missed its check: for six elements, differences between mean shifts were 0.32 V off, where 0.25 was allowed and predicting no change gives 0.44. That supports a large change's direction, and not its size. The other quantities are unchecked. No measured shift was compared for B. No measured shift was compared for Ca.", "limits": "There is no silicon channel, gate metal or fixed charge, and the layer was put at the interface by hand. The potentials have no explicit long-range electrostatics. PET-MAD's energies favour large dipoles more than r²SCAN's do, so it probably exaggerates differences between layers. The slab's free faces can set its gap. The melt's height is fixed by an assumed volume for each oxide, which the added thickness mostly repeats.", "note": "This is one small glass. Its step scatters from glass to glass by 0.6 to 1.2 V, depending on the layer, so only the mean of many is a prediction. A state's shares are as the DFT code divides it among the atoms, and another division would give other shares.", "zero_of_the_shifts": "The blank only adds HfO₂ to HfO₂, which should shift nothing, yet its vacuum step lies 0.26 ± 0.05 V from that of the stack with no layer, for an unknown cause. So the zero of these shifts is unsure by about that much, and those from the blank were mostly more negative than the measured ones.", "threshold_shift_of_all_cells_V": {"mean": -0.657, "standard_error": 0.076, "cells": 128, "mean_from_the_stack_with_no_layer": -0.392}, "r2SCAN": {"vacuum_step_hafnia_less_silica_eV": -0.69, "slab_gap_eV": 4.367, "highest_filled_state_shares": {"Si": 0.0, "O": 0.95, "Hf": 0.05, "B": 0.0, "Ca": 0.0}, "lowest_empty_state_shares": {"Si": 0.01, "O": 0.49, "Hf": 0.44, "B": 0.02, "Ca": 0.03}, "threshold_shift_V": -0.706, "largest_force_left_eV_per_angstrom": 0.119, "dopants": {"B": {"effective_coordination_number": 2.91, "oxygen_bond_angstrom": 1.375, "share_of_its_oxygens_on_Si": 0.18, "share_of_its_oxygens_on_Hf": 0.45}, "Ca": {"effective_coordination_number": 5.03, "oxygen_bond_angstrom": 2.362, "share_of_its_oxygens_on_Si": 0.17, "share_of_its_oxygens_on_Hf": 0.61}}, "Si_O_Si_bridges": 46, "oxygens_on_one_Si": 4, "O_O_bonds": 0}, "structure_from_the_learned_potentials": {"cell_angstrom": [10.5, 10.5, 29.0], "elements": "Si O O Si O O O O O O O O O O Si O O O O Si O Si O Si O O O Si O O Si O Si Si O O O O O Si O O Si Si Si Si Si O O O O O O Si Si O O O Si Si Si Si O O O O O O Si Si O O O O Hf O O Hf Hf O O Hf O O O O O Hf Hf O O Hf Hf O O Hf O O O O O Hf O O O Hf Hf Hf O O Hf O O O Hf O O O O O O O O Hf O Hf Hf Hf Hf O O O O O O O O Hf Hf Hf Hf O O O O O B Ca O B O O O B Ca O O Ca Ca O O B", "tags": "100111110011010010000000101011011001100100010100000110010011110011111001221221222221111112221121211121212221121212221122112211212111221212221111111111111111111111", "positions_angstrom": [[5.849, 4.417, 9.675], [6.033, 1.217, 6.498], [3.886, 8.082, 8.814], [3.756, 3.993, 11.815], [1.177, 1.135, 12.257], [0.653, 6.44, 12.139], [10.284, 10.406, 10.281], [6.73, 3.22, 9.018], [4.447, 2.524, 8.224], [1.002, 2.716, 5.461], [3.388, 2.629, 12.588], [7.843, 9.546, 10.546], [8.086, 0.843, 8.184], [1.692, 7.855, 10.074], [3.244, 1.565, 8.754], [6.092, 9.52, 8.03], [2.295, 4.658, 11.535], [9.304, 9.105, 8.233], [6.905, 5.936, 6.226], [1.547, 9.244, 6.065], [5.449, 5.414, 8.477], [9.769, 4.477, 8.694], [0.288, 3.91, 7.594], [2.596, 6.413, 6.188], [6.381, 0.021, 12.561], [10.462, 9.365, 5.786], [4.753, 8.423, 13.022], [6.982, 0.121, 7.2], [4.897, 4.747, 12.734], [4.518, 3.841, 10.404], [2.14, 1.703, 6.076], [7.599, 1.58, 10.757], [6.557, 5.046, 12.459], [4.805, 9.402, 9.001], [7.857, 9.764, 6.132], [9.192, 3.092, 9.304], [0.667, 9.06, 12.296], [8.753, 5.523, 8.004], [1.642, 5.239, 5.59], [2.735, 1.36, 11.827], [5.622, 3.816, 6.325], [9.032, 7.354, 6.169], [8.516, 5.862, 6.44], [7.692, 0.235, 11.646], [4.952, 2.414, 6.674], [0.066, 0.028, 11.894], [9.152, 8.893, 6.597], [4.192, 6.049, 6.168], [2.104, 0.169, 5.524], [2.278, 7.878, 5.483], [9.487, 4.816, 5.578], [2.713, 1.768, 10.251], [9.672, 7.82, 10.492], [5.515, 5.344, 6.841], [2.284, 7.912, 8.565], [5.229, 9.45, 10.536], [2.138, 6.531, 7.743], [2.01, 1.713, 7.712], [9.237, 9.22, 9.806], [0.591, 7.806, 11.264], [0.717, 4.996, 11.366], [7.907, 2.13, 9.274], [3.814, 0.082, 8.592], [1.738, 9.137, 7.668], [0.197, 5.158, 9.85], [9.086, 0.333, 12.55], [6.616, 5.284, 10.839], [3.653, 0.118, 12.186], [4.988, 9.677, 12.128], [0.465, 4.179, 6.003], [3.65, 2.209, 5.726], [6.796, 6.027, 13.682], [7.339, 10.121, 23.472], [2.091, 3.11, 23.49], [7.696, 7.903, 16.49], [2.091, 10.114, 23.478], [4.534, 6.607, 23.539], [2.531, 8.332, 19.465], [5.964, 3.11, 21.998], [9.778, 3.114, 23.536], [7.338, 3.117, 23.466], [0.718, 10.115, 22.006], [9.78, 6.617, 23.53], [0.242, 7.758, 15.264], [5.942, 6.838, 16.333], [0.732, 4.922, 17.918], [6.208, 3.076, 19.864], [4.956, 3.053, 18.012], [7.497, 4.952, 19.485], [2.091, 6.617, 23.488], [4.535, 3.105, 23.534], [0.72, 3.116, 22.015], [2.202, 4.888, 19.395], [10.135, 4.009, 12.071], [10.104, 4.864, 21.72], [5.144, 10.186, 18.203], [2.127, 8.362, 21.526], [1.216, 8.284, 17.942], [8.909, 6.253, 19.566], [3.472, 3.188, 19.439], [7.375, 8.364, 21.521], [10.156, 6.778, 18.227], [10.102, 8.366, 21.714], [8.772, 6.142, 16.768], [2.13, 4.867, 21.533], [8.633, 8.365, 23.103], [3.383, 1.357, 23.111], [7.534, 1.516, 19.387], [3.464, 6.485, 19.579], [7.377, 4.872, 21.517], [2.484, 1.32, 19.425], [4.534, 10.107, 23.536], [3.029, 5.354, 15.257], [9.78, 10.115, 23.529], [8.63, 1.365, 23.1], [7.374, 1.365, 21.514], [3.914, 1.264, 17.831], [6.128, 6.503, 19.774], [10.103, 1.368, 21.716], [4.847, 1.358, 21.715], [3.554, 10.106, 19.693], [6.259, 4.72, 17.875], [4.852, 4.861, 21.724], [3.383, 8.357, 23.112], [0.982, 10.128, 19.825], [4.977, 6.484, 18.172], [8.63, 4.864, 23.103], [0.08, 10.028, 17.905], [5.965, 10.111, 22.004], [0.967, 3.094, 19.829], [6.33, 10.376, 19.776], [1.007, 6.618, 19.896], [2.127, 1.37, 21.526], [4.851, 8.358, 21.721], [8.694, 3.324, 19.055], [7.34, 6.616, 23.482], [6.554, 9.52, 16.905], [0.721, 6.615, 22.012], [5.97, 6.611, 22.009], [3.386, 4.858, 23.116], [10.391, 2.905, 18.072], [9.12, 0.987, 18.171], [4.207, 8.357, 18.015], [4.683, 3.678, 15.993], [7.765, 3.901, 12.624], [1.191, 1.344, 17.851], [9.999, 8.856, 15.318], [7.974, 0.587, 15.961], [10.457, 3.267, 16.063], [9.08, 4.081, 12.943], [9.081, 8.567, 17.895], [8.593, 8.848, 15.021], [9.46, 4.336, 14.261], [9.352, 3.352, 15.298], [7.009, 4.764, 15.684], [8.176, 2.761, 15.512], [10.366, 10.087, 15.888], [4.689, 6.756, 14.275], [0.736, 5.648, 15.22], [6.419, 1.602, 17.711], [3.582, 4.952, 17.575], [3.711, 4.634, 16.151]]}, "structure_after_r2SCAN": {"cell_angstrom": [10.5, 10.5, 29.0], "elements": "Si O O Si O O O O O O O O O O Si O O O O Si O Si O Si O O O Si O O Si O Si Si O O O O O Si O O Si Si Si Si Si O O O O O O Si Si O O O Si Si Si Si O O O O O O Si Si O O O O Hf O O Hf Hf O O Hf O O O O O Hf Hf O O Hf Hf O O Hf O O O O O Hf O O O Hf Hf Hf O O Hf O O O Hf O O O O O O O O Hf O Hf Hf Hf Hf O O O O O O O O Hf Hf Hf Hf O O O O O B Ca O B O O O B Ca O O Ca Ca O O B", "tags": "100111110011010010000000101011011001100100010100000110010011110011111001221221222221111112221121211121212221121212221122112211212111221212221111111111111111111111", "positions_angstrom": [[5.86, 4.41, 9.673], [6.033, 1.217, 6.498], [3.886, 8.082, 8.814], [3.779, 3.976, 11.818], [1.193, 1.115, 12.264], [0.68, 6.425, 12.112], [10.303, 10.386, 10.285], [6.731, 3.213, 9.0], [4.447, 2.524, 8.224], [1.002, 2.716, 5.461], [3.412, 2.607, 12.587], [7.858, 9.553, 10.545], [8.086, 0.843, 8.184], [1.689, 7.868, 10.068], [3.244, 1.565, 8.754], [6.092, 9.52, 8.03], [2.309, 4.621, 11.521], [9.304, 9.105, 8.233], [6.905, 5.936, 6.226], [1.547, 9.244, 6.065], [5.449, 5.414, 8.477], [9.769, 4.477, 8.694], [0.288, 3.91, 7.594], [2.596, 6.413, 6.188], [6.385, 0.041, 12.541], [10.462, 9.365, 5.786], [4.817, 8.41, 13.004], [6.982, 0.121, 7.2], [4.934, 4.713, 12.728], [4.533, 3.83, 10.402], [2.14, 1.703, 6.076], [7.612, 1.585, 10.752], [6.586, 5.018, 12.459], [4.805, 9.402, 9.001], [7.857, 9.764, 6.132], [9.193, 3.095, 9.301], [0.656, 9.04, 12.302], [8.753, 5.523, 8.004], [1.642, 5.239, 5.59], [2.749, 1.342, 11.831], [5.622, 3.816, 6.325], [9.032, 7.354, 6.169], [8.516, 5.862, 6.44], [7.705, 0.242, 11.641], [4.952, 2.414, 6.674], [0.077, 0.013, 11.899], [9.152, 8.893, 6.597], [4.192, 6.049, 6.168], [2.104, 0.169, 5.524], [2.278, 7.878, 5.483], [9.487, 4.816, 5.578], [2.718, 1.756, 10.256], [9.674, 7.807, 10.482], [5.515, 5.344, 6.841], [2.284, 7.912, 8.565], [5.245, 9.453, 10.527], [2.138, 6.531, 7.743], [2.01, 1.713, 7.712], [9.245, 9.213, 9.807], [0.59, 7.792, 11.258], [0.736, 4.982, 11.354], [7.912, 2.13, 9.267], [3.814, 0.082, 8.592], [1.738, 9.137, 7.668], [0.21, 5.153, 9.839], [9.097, 0.331, 12.547], [6.648, 5.252, 10.837], [3.66, 0.092, 12.181], [5.012, 9.676, 12.118], [0.465, 4.179, 6.003], [3.65, 2.209, 5.726], [6.843, 6.015, 13.664], [7.556, 10.099, 23.455], [2.308, 3.088, 23.472], [7.854, 7.849, 16.51], [2.309, 10.093, 23.46], [4.752, 6.585, 23.521], [2.731, 8.306, 19.452], [6.181, 3.088, 21.981], [9.996, 3.092, 23.518], [7.556, 3.096, 23.448], [0.936, 10.094, 21.988], [9.998, 6.596, 23.512], [0.369, 7.613, 15.326], [6.079, 6.808, 16.321], [0.912, 4.9, 17.871], [6.403, 3.055, 19.842], [5.14, 3.017, 18.026], [7.705, 4.939, 19.46], [2.308, 6.596, 23.471], [4.752, 3.083, 23.516], [0.938, 3.095, 21.997], [2.39, 4.865, 19.37], [10.143, 4.004, 12.05], [10.321, 4.843, 21.703], [5.322, 10.158, 18.209], [2.344, 8.341, 21.509], [1.405, 8.259, 17.94], [9.132, 6.218, 19.619], [3.661, 3.165, 19.437], [7.593, 8.343, 21.504], [10.328, 6.75, 18.243], [10.319, 8.344, 21.697], [8.874, 6.053, 16.848], [2.348, 4.846, 21.516], [8.851, 8.344, 23.086], [3.6, 1.336, 23.094], [7.719, 1.49, 19.371], [3.663, 6.45, 19.589], [7.594, 4.851, 21.5], [2.664, 1.289, 19.402], [4.751, 10.086, 23.519], [3.17, 5.288, 15.263], [9.997, 10.094, 23.512], [8.847, 1.343, 23.083], [7.591, 1.344, 21.497], [4.087, 1.235, 17.826], [6.348, 6.492, 19.743], [10.32, 1.347, 21.699], [5.065, 1.337, 21.697], [3.746, 10.088, 19.694], [6.428, 4.692, 17.87], [5.07, 4.84, 21.706], [3.6, 8.335, 23.094], [1.182, 10.108, 19.799], [5.156, 6.447, 18.179], [8.848, 4.843, 23.086], [0.275, 9.991, 17.88], [6.182, 10.089, 21.986], [1.154, 3.075, 19.796], [6.52, 10.349, 19.764], [1.21, 6.594, 19.868], [2.344, 1.348, 21.509], [5.068, 8.337, 21.703], [8.877, 3.288, 19.044], [7.558, 6.595, 23.465], [6.728, 9.472, 16.915], [0.939, 6.594, 21.994], [6.187, 6.59, 21.991], [3.603, 4.837, 23.099], [10.561, 2.87, 18.061], [9.301, 0.947, 18.157], [4.379, 8.327, 18.022], [4.86, 3.653, 15.996], [7.796, 3.877, 12.646], [1.364, 1.313, 17.82], [10.164, 8.74, 15.333], [8.142, 0.521, 15.961], [10.548, 3.237, 16.044], [9.114, 4.071, 12.948], [9.263, 8.529, 17.885], [8.753, 8.755, 15.027], [9.523, 4.312, 14.261], [9.435, 3.309, 15.281], [7.12, 4.73, 15.664], [8.274, 2.692, 15.479], [10.548, 9.986, 15.864], [4.776, 6.773, 14.307], [0.876, 5.496, 15.32], [6.596, 1.556, 17.704], [3.747, 4.929, 17.574], [3.879, 4.593, 16.158]]}, "run_times": ["melt and quench of 2 cells with the learned potential PET-MAD, 64 runs (162 atoms): 2,116 to 6,489 s each on 4 vCPUs (AMD EPYC, Intel Xeon).", "r²SCAN relaxation, 128 runs (162 atoms): 113 to 1,052 s each on 16 vCPUs (AMD EPYC, Intel Xeon).", "HSE06 single point, 4 runs (162 atoms): 430 to 796 s each on 16 vCPUs (AMD EPYC, Intel Xeon)."]}